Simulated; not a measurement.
{"formula": "MgAu2Zn", "space_group": "P6_3/mmc", "property": "Mössbauer parameters", "of": {"nucleus": "197Au"}, "method": {"name": "r²SCAN", "program": "dft", "known_error": "Those of linear gold(I) were 11 to 38% too small, and those of square-planar gold(III) up to 1.9 mm/s off, most of all where the measured one is near zero."}, "notes": ["Spin–orbit coupling is left out, which can move the gradients at and beside Au. In our tests it moved some heavy elements' by next to nothing, and Bi's in Bi₂Se₃ by over half.", "The line was fitted to shifts from −1.47 to +2.45 mm/s, so one outside that range may be further off."], "structure": {"cell": {"a": 4.378, "c": 8.602}, "sites": [["Mg", "2c", "1/3", "2/3", 0.25], ["Au", "4f", "1/3", "2/3", 0.5888], ["Zn", "2a", 0, 0, 0]], "relaxed_in": "r²SCAN", "starting_structure": "a calculated one from the Open Quantum Materials Database"}, "values": {"sites": {"Au": {"isomer_shift_mm_per_s": null, "quadrupole_splitting_mm_per_s": -1.28, "Vzz_1e21_V_per_m2": -12.1, "asymmetry": 0, "Vzz_axis": "along c (along its bonds to Au and Mg)"}}}, "ground_state": {"method": "r²SCAN", "program": "dft", "energy_above_hull_meV_per_atom": 0, "magnetic_order": "none"}, "notes_on_the_results": {"notes": ["The parameters are for atoms at rest. Velocities are for the γ ray of 77.3 keV. The splitting has the sign of eQVzz, for the ground level's tabulated quadrupole moment Q of +547 mb (Stone, IAEA, INDC(NDS)-0833, 2021).", "At Au the isomer shift comes out as +2.89 mm/s.", "At Au, a coarser mesh of k-points changes the quadrupole splitting by 0.06 mm/s.", "By Löwdin's projections in the DFT code, Au's d orbitals hold 9.80 electrons, and dxy + dx²−y² − (dxz + dyz)/2 − dz² is −0.01, with z along the axis of Vzz. These counts move charge from anions to cations, so they compare only between sites with like neighbours, and to about 0.03 electron. A positive imbalance makes Vzz more positive, but uneven p orbitals, which aren't counted, often outweigh it.", "The isomer shift is against a source in Pt, from the density at the nucleus by a straight line that is fitted to the measured shifts of 12 sites. It misses those by nearly a fifth of their range, so the shift isn't given as a value."]}, "run_times": {"this_property": ["r²SCAN single point with electric field gradients (8 atoms, 3,610 k-points): 35 s on 4 vCPUs (Intel Xeon).", "r²SCAN single point with electric field gradients on a coarser k-mesh as a check (8 atoms, 1,800 k-points): 47 s on 4 vCPUs (Intel Xeon).", "r²SCAN single point (8 atoms, 726 k-points): 16 s on 4 vCPUs (Intel Xeon).", "Together these used 6.5 vCPU-minutes."]}}